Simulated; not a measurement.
{"formula": "Ti5Ta2Pd", "space_group": "Fmm2", "property": "magnetic ordering temperature, exchange couplings and magnons", "method": {"name": "r²SCAN linear response, with a classical Monte Carlo", "program": "The DFT code and UppASD 6.0.2"}, "notes": ["The spins are turned slightly, with all the electrons free to relax, and the energy is mapped on E = −Σ J e·e over pairs of unit vectors, so a positive J favours parallel spins.", "The response is on a k-mesh of 729 points, with 92 empty bands and a smearing of 0.1 eV.", "The model leaves out anisotropy, which can hold a collinear order against a small gain.", "The Curie–Weiss temperature is much rougher than an ordering temperature, and can have the wrong sign where couplings compete.", "A coupling's neighbours are the number of such pairs that an atom of its first site has, on average.", "An element's sites are numbered as they come in the structure.", "The values leave out spin–orbit coupling."], "caution": "Some of these results are doubtful; see the notes after them.", "structure": {"cell": {"a": 6.432, "b": 9.084, "c": 9.189}, "sites": [["Ti", "4a", 0, 0, 0], ["Ti", "8b", 0.25, 0.25, 0.0303], ["Ti", "8d", 0.2418, 0, 0.2706], ["Ta", "8c", 0, 0.2398, 0.7856], ["Pd", "4a", 0, 0, 0.5261]], "relaxed_in": "r²SCAN", "starting_structure": "a calculated one from the Alexandria database"}, "values": {"curie_temperature_K": null, "mean_field_temperature_K": null, "curie_weiss_temperature_K": 13, "model_keeps_the_order": false, "magnon_bandwidth_meV": null, "mean_spins_with_what_they_induce_μB": {"Ti1": 0.24}, "chief_couplings": [{"pair": "Ti1–Ti1", "distance_Å": 5.57, "neighbours": 4, "J_meV": -0.16}, {"pair": "Ti1–Ti1", "distance_Å": 5.61, "neighbours": 4, "J_meV": 0.06}, {"pair": "Ti1–Ti1", "distance_Å": 6.43, "neighbours": 2, "J_meV": -0.74}, {"pair": "Ti1–Ti1", "distance_Å": 6.46, "neighbours": 4, "J_meV": 1.12}, {"pair": "Ti1–Ti1", "distance_Å": 9.12, "neighbours": 8, "J_meV": -0.03}, {"pair": "Ti1–Ti1", "distance_Å": 9.19, "neighbours": 2, "J_meV": 0.11}, {"pair": "Ti1–Ti1", "distance_Å": 10.68, "neighbours": 8, "J_meV": 0.14}, {"pair": "Ti1–Ti1", "distance_Å": 10.68, "neighbours": 8, "J_meV": 0.04}]}, "ground_state": {"method": "r²SCAN", "program": "dft", "energy_above_hull_meV_per_atom": 104, "magnetic_order": "ferromagnetic", "kind_of_order_is_decided_in_this_method": false}, "notes_on_the_results": {"notes": ["No d or f shell in it has a moment of over 0.25 μB, so the model takes the atoms with the largest moments for its spins. Such moments needn't act as rigid spins, so its temperatures may be far off.", "In this calculation it is a metal. The moment on Ti3 (0.11 μB) counts as induced, and not as a spin.", "All of one atom's couplings add up to: Ti1 +3.25 meV. The model fades them out between 7 and 14 Å, and each sum is of the faded ones, though the chief couplings are given whole.", "Cooled in UppASD, the model ends in a spiral with a period of about 11 Å, 1.7 meV per spin below this order. That gain is 50.4% of the cooled state's energy. In that state the Ti1–Ti1 pairs at 5.57 Å that are parallel in this order have a mean cosine of −0.22, and the Ti1–Ti1 pairs at 6.43 Å that are parallel in this order have a mean cosine of −0.90.", "In a classical Monte Carlo (UppASD) the cooled state orders at 19 K, against 24 K in mean field. Since that state isn't the collinear order that was calculated, neither of its temperatures is given as a value. Couplings from small turns may not hold so far from the calculated order, so they suggest only that turning some spins would lower it. Moments this small change their size as they turn, which the model leaves out, so the temperatures may be wrong by a factor of two or more.", "The remaining notes are on the crystal's structure and ground state.", "The magnetic order is undecided, since the lowest states are too close to rank with confidence. DFT often gives a metal weak moments that the real one lacks, so this one's may not be real."]}, "run_times": {"this_property": ["r²SCAN single point (8 atoms, 105 k-points, spin-polarised, light settings): 9 s on 4 vCPUs (AMD EPYC).", "r²SCAN single point with exchange couplings (8 atoms, 9×9×9 k-mesh, spin-polarised): 15 min on 16 vCPUs (Intel Xeon).", "UppASD, classical Heisenberg Monte Carlo temperature scan with the model's ground state (1 spin and 32 couplings per cell, supercells of some thousands of spins): 24 s on 16 vCPUs (AMD EPYC).", "Together these used 4.1 vCPU-hours."]}}